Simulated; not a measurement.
{"title": "HF adding across the Si–O back bond of (*O)(*Si)(*SiF)SiF, on Si(100)-(2×1), with one F on each dimer atom", "sort": "addition across a back bond", "process": "chemical etching, by neutral molecules or atoms in a vacuum, with no ions, light or solvent", "equation": "(*O)(*Si)(*SiF)SiF + HF(g) → (*Si)(*SiF)SiF₂···*OH", "notation": "A star marks an atom that is bound to the rest of the solid, a dot a dangling bond, and (g) one molecule or atom in the gas.", "surface": "Si(100)-(2×1), with one F on each dimer atom. An O atom was put into one of the reacting atom's bonds to the solid.", "molecules": ["HF, hydrogen fluoride"], "series": [{"series": "A molecule breaks one of a surface atom's bonds (the proton's relay: none; the surface: Si(100)-(2×1), with one F on each dimer atom; the site: 1; the bond: to *O (a back bond); the atom's end groups: F; the atom's bonds to the solid: 3; the O atoms in its back bonds: 1)", "what_changes": "the etchant", "here": "HF"}, {"series": "A molecule breaks one of a surface atom's bonds (the etchant: HF; the proton's relay: none; the surface: Si(100)-(2×1), with one F on each dimer atom; the site: 1; the atom's end groups: F; the atom's bonds to the solid: 3; the O atoms in its back bonds: 1; the kind of bond: one to the solid)", "what_changes": "the bond", "here": "to *O (a back bond)"}, {"series": "A molecule breaks one of a surface atom's bonds (the etchant: HF; the proton's relay: none; the surface: Si(100)-(2×1), with one F on each dimer atom; the site: 1; the bond: to *O (a back bond); the atom's end groups: F; the atom's bonds to the solid: 3)", "what_changes": "the O atoms in its back bonds", "here": "1"}, {"series": "A molecule breaks one of a surface atom's bonds (the etchant: HX; the proton's relay: none; the surface: Si(100)-(2×1), with one X on each dimer atom; the site: 1; the bond: to *O (a back bond); the atom's end groups: X; the atom's bonds to the solid: 3; the O atoms in its back bonds: 1)", "what_changes": "the halogen X", "here": "F"}], "method": {"slab": "The slab was cut from the bulk crystal, with 7 atomic layers and an H-capped back. The lowest 2 layers and their H are held. For this record DFT relaxed all but the 32 held atoms of the slab's 81 (Si₅₆H₁₆OF₈), in a periodic cell of 10.87 by 10.87 Å at 90° (1.18 nm²) that is 25 Å high. The cell's sides and the held atoms' places were set beforehand, with our DFT code, another plane-wave PAW code.", "dft": "Plane-wave PAW DFT in VASP 6.6.1, with a cutoff of 500 eV, a 2×2 mesh of k-points shifted from Γ by 0.5 and 0.5 of a step, Gaussian smearing of 0.01 eV and a dipole correction. Each gas is one molecule in a box, at the same cutoff. The PAW datasets are VASP's F_GW_new, H_GW, O_GW_new and Si, whose projectors are applied in real space on slabs. Structures were converged on r²SCAN+rVV10's own forces, to 0.03 eV/Å unless a doubt says otherwise, by our optimiser, in which a learned potential only chooses the next point. Each energy is then a single point from a fresh start, with its total moment held at a whole number. Where a closed shell on a slab had orbitals that polarise easily, or a narrow gap, a start with opposed moments was tried too, and a triplet if that won, if the gap was narrow or, in r²SCAN+rVV10, if one atom had filled and empty levels close together. A molecule with a small gap was tried at other total moments. Other methods began from r²SCAN+rVV10's moments, and on a slab kept an open shell's total. The lowest state is given, and that search can miss a lower one. The values in HSE06-D3(BJ), rev-vdW-DF2 and RPBE are such single points on r²SCAN+rVV10's structures, and not those methods' own minima or saddles. RPBE has no dispersion term, so can put a state that dispersion binds, as it does a large adsorbed molecule, far too high. Short launches in RPBE start each run, seed its spins, and print the charges of r²SCAN+rVV10's orbitals, which they then hold still. Their energies and forces, of which VASP can warn, aren't used. HSE06's exact exchange is on VASP's coarser grid (PRECFOCK = Fast), which by an estimate puts about 1% of such cases off by 0.02 to 0.05 eV, or over 10% of a small value.", "search": "Paths were searched with the potential PET-MAD (PET-MAD-S 1.6, learned from r²SCAN without spin), with D3(BJ) added. From 1 choice of reacting atoms it relaxed 100 poses with the bonds half made, tried to climb from 6 of them to saddles, and drove the bonds from 10 other starts, and found 16 paths, repeats included. 5 of the lowest paths were then tried in DFT. The record gives one that runs downhill from the gas if there is one, and otherwise the lowest, preferring those without side reactions. Each saddle has a negative curvature in DFT, and was followed down on both sides. A lower path, or another reaction altogether, may exist. Any barrier between the gas and the path's start wasn't searched for in DFT. Beside those counts, a second search from 25 new starts, with another learned potential, offered DFT two further paths. The lowest product was also sought by a second search, from new starts.", "clusters": "A value “on a cluster” is the slab's in HSE06-D3(BJ), plus the named method's less HSE06-D3(BJ)'s on H10F2OSi4, which is cut from each structure around the reacting atoms, with H on its 9 cut bonds. A gas is its own cluster. Those runs are PySCF's, all-electron and scalar-relativistic (X2C), with density fitting and no counterpoise correction. The functionals are in x2c-TZVPPall with added diffuse functions, and the VV10 and rVV10 terms are evaluated on densities that were converged without them. CCSD(T) is on restricted Hartree–Fock orbitals in x2c-TZVPPall, with a frozen core, and without the empty natural orbitals that MP2 and HSE06 hardly fill. MP2 adds those orbitals and the step to x2c-QZVPPall with diffuse functions, without extrapolating. Whatever the cluster leaves out, such as most of a molecule's binding by dispersion, stays the hybrid's. As a test of the cut, the change from r²SCAN+rVV10 to HSE06-D3(BJ) in the barrier differs by 0.01 eV between cluster and slab, or 1% of that value. In six steps of deposition, ωB97M-V's values on a cluster lay a mean 0.07 eV (6%) from its values on the whole slab in our DFT code, mostly binding more, and 0.19 eV (25%) for one adsorption.", "zero_point_terms": "They are harmonic, from the vibrations of 8 atoms at and around the reacting bonds, with all the others held. DFT's are from central differences of 0.03 Å, which soften the turning of an X–H, so that a free H₂'s or HF's reads up to about 200i cm⁻¹. "}, "known_errors": ["Where 17 saddles from the same search were set against experiments, mostly for small molecules on silicon and metals, r²SCAN+rVV10's energy from the gas was off by 0.38 eV on average (70% of their mean size), and too low in 16. Against seven measured activation energies of eliminations from silanes, halodisilanes and germanes in the gas, r²SCAN+rVV10 with zero-point terms was off by 0.18 eV on average (8%), and missed our mark on the changes between like reactions (0.28 eV off, or about 100% of their mean size). On those molecules ωB97M-V (7%) and CCSD(T) (5%) met our marks. The highest step of one atom's removal didn't predict the measured activation energies of eight whole etches of Si and SiO₂, and missed our mark. Three of those, all by halogens or their atoms, had a stage for which no path to a stable product was found, and the other five were off by 0.8 eV on average (about 80%). These checks, and any counts of repeated searches, are from calculations in our DFT code, another code. The quickest 26 of 28 steps that were searched afresh in both codes had the same sort of outcome, though in one a search found only a part of the path. Their r²SCAN+rVV10 barriers and other energies differed by a mean 0.018 eV (under 2%), and by at most 0.05 eV but for two reaction energies (0.13 and 0.28 eV), whose searches probably found different products. The other 2 weren't compared.", "In a random 44 steps with a whole barrier, a harder search from another seed moved that by a mean 0.04 eV (3%), and lowered no highest saddle by over 0.05 eV, but in two it found only a barrier 0.3 or 0.5 eV (5 or 48%) higher. Of eight with a partial or stray path, it lowered one by 1.05 eV (75% of those barriers' mean). Of 11 with no barrier, it gave a saddle in one. ", "Energies are electronic ones, extrapolated to no smearing, with no zero-point, thermal or entropy terms and no spin–orbit coupling. They hold for this slab and coverage, and the slab's size wasn't varied for this case."], "reacting_bonds": {"mechanism_searched": "The reacting Si atom gains F, and its O gains H. The learned potential found no product in which those two stay apart, so they may keep a dative bond (···).", "site_and_mechanism": "directly", "bonds_to_form": ["Si49–F82", "O81–H83"], "bonds_to_break": ["F82–H83"], "bonds_free_to_break_or_stay": ["Si49–O81"]}, "outcome": "One saddle was found on the path.", "values": [{"quantity": "barrier", "definition": "The energy of the saddle less that of the adsorbed complex. The path itself starts 0.03 eV above the latter, and no barrier between those two was calculated.", "eV": {"r²SCAN+rVV10": 1.13, "CCSD(T) on a cluster": 1.35, "HSE06-D3(BJ)": 1.21, "rev-vdW-DF2": 1.05, "RPBE": 1.13, "ωB97M-V on a cluster": 1.23}, "agreement": "The slab's 3 methods with dispersion span 0.16 eV, or 14% of r²SCAN+rVV10's value.", "zero_point_term_to_add_eV": {"r²SCAN+rVV10": -0.06}}, {"quantity": "saddle's energy from the gas", "definition": "The energy of the saddle less that of the reactants apart. It's negative where the saddle lies below the gas's level.", "eV": {"r²SCAN+rVV10": 0.69, "CCSD(T) on a cluster": 1.01, "HSE06-D3(BJ)": 0.87, "rev-vdW-DF2": 0.68, "RPBE": 1.12, "ωB97M-V on a cluster": 0.87}, "agreement": "The slab's 3 methods with dispersion agree on the sign, and span 0.19 eV, or 28% of r²SCAN+rVV10's value. RPBE, without dispersion, has the same sign as r²SCAN+rVV10.", "zero_point_term_to_add_eV": {"r²SCAN+rVV10": 0.0}}, {"quantity": "reverse barrier", "definition": "The energy of the saddle less that of the path's end.", "eV": {"r²SCAN+rVV10": 0.46, "CCSD(T) on a cluster": 0.5, "HSE06-D3(BJ)": 0.45, "rev-vdW-DF2": 0.44, "RPBE": 0.45, "ωB97M-V on a cluster": 0.5}, "agreement": "The slab's 3 methods with dispersion span 0.02 eV, or 4% of r²SCAN+rVV10's value.", "zero_point_term_to_add_eV": {"r²SCAN+rVV10": -0.11}}, {"quantity": "adsorption energy", "definition": "The energy of the adsorbed complex less that of the reactants apart. It's negative where the gas binds, before it reacts. Only places near the reacting sites were searched.", "eV": {"r²SCAN+rVV10": -0.44, "CCSD(T) on a cluster": -0.34, "HSE06-D3(BJ)": -0.34, "rev-vdW-DF2": -0.37, "RPBE": -0.01, "ωB97M-V on a cluster": -0.36}, "agreement": "The slab's 3 methods with dispersion agree on the sign, and span 0.10 eV, or 23% of r²SCAN+rVV10's value.", "zero_point_term_to_add_eV": {"r²SCAN+rVV10": 0.06}}, {"quantity": "reaction energy", "definition": "The energy of the path's end less that of the reactants apart. It's negative where the step releases energy. The product is the minimum in which this path ends, and may not be the lowest.", "eV": {"r²SCAN+rVV10": 0.23, "CCSD(T) on a cluster": 0.51, "HSE06-D3(BJ)": 0.42, "rev-vdW-DF2": 0.24, "RPBE": 0.67, "ωB97M-V on a cluster": 0.38}, "agreement": "The slab's 3 methods with dispersion agree on the sign, and span 0.19 eV, or 83% of r²SCAN+rVV10's value. RPBE, without dispersion, has the same sign as r²SCAN+rVV10.", "zero_point_term_to_add_eV": {"r²SCAN+rVV10": 0.1}}, {"quantity": "reaction energy to the lowest product found", "definition": "The same equation's energy, to the lowest product of a separate search over sites and conformers, which a learned potential proposed and DFT relaxed. No path to that product was calculated. This case's series take this value. Its route or site: directly. In it Si49 is bonded to F82, F73, O81, Si52 and Si41; O81 is bonded to H83, Si48 and Si49; F82 is bonded to Si49; H83 is bonded to O81.", "eV": {"r²SCAN+rVV10": -0.02, "HSE06-D3(BJ)": 0.14, "rev-vdW-DF2": 0.03, "RPBE": 0.5}, "agreement": "The slab's 3 methods with dispersion lie on both sides of zero, and span 0.16 eV."}], "rate_constants": {"about": "log₁₀ of rates in s⁻¹ over one saddle at one site, by harmonic transition-state theory. Each takes its method's energies, and r²SCAN+rVV10's quantum vibrations of the atoms that the zero-point terms cover, with those under 50 cm⁻¹ raised to that. The spread is that of the methods with dispersion. It isn't the whole error, since tunnelling, other paths, anharmonic motion and the other atoms' entropy are left out. None is given where a barrier is too low for the theory, or from a molecule that the method binds by under 3kT. They haven't been checked against measurements, and aren't rates of growth or etching.", "tables": [{"of": "From the gas over the saddle. It's for a free site and an ideal gas at 1 Torr, and holds while adsorbed molecules mostly desorb again. None is given where they would mostly fill the site.", "rates": [{"celsius": 25, "log10_per_second": {"r²SCAN+rVV10": -8.5, "CCSD(T) on a cluster": -14.0, "HSE06-D3(BJ)": -11.6, "rev-vdW-DF2": -8.4, "RPBE": -15.8, "ωB97M-V on a cluster": -11.7}, "spread_in_decades": 5.6}, {"celsius": 250, "log10_per_second": {"r²SCAN+rVV10": -3.8, "CCSD(T) on a cluster": -6.9, "HSE06-D3(BJ)": -5.5, "rev-vdW-DF2": -3.6, "RPBE": -7.9, "ωB97M-V on a cluster": -5.5}, "spread_in_decades": 3.3}, {"celsius": 600, "log10_per_second": {"r²SCAN+rVV10": -1.1, "CCSD(T) on a cluster": -3.0, "HSE06-D3(BJ)": -2.2, "rev-vdW-DF2": -1.1, "RPBE": -3.6, "ωB97M-V on a cluster": -2.2}, "spread_in_decades": 1.9}]}, {"of": "From the adsorbed complex over the saddle. The molecule can desorb instead, so this doesn't rank gases by how readily they react.", "rates": [{"celsius": 25, "log10_per_second": {"r²SCAN+rVV10": -6.1, "CCSD(T) on a cluster": -9.9, "HSE06-D3(BJ)": -7.4, "rev-vdW-DF2": -4.6, "RPBE": null, "ωB97M-V on a cluster": -7.8}, "spread_in_decades": 5.3}, {"celsius": 250, "log10_per_second": {"r²SCAN+rVV10": 1.6, "CCSD(T) on a cluster": -0.6, "HSE06-D3(BJ)": 0.8, "rev-vdW-DF2": 2.4, "RPBE": null, "ωB97M-V on a cluster": 0.6}, "spread_in_decades": 3.0}, {"celsius": 600, "log10_per_second": {"r²SCAN+rVV10": 5.6, "CCSD(T) on a cluster": 4.3, "HSE06-D3(BJ)": 5.2, "rev-vdW-DF2": 6.1, "RPBE": null, "ωB97M-V on a cluster": 5.0}, "spread_in_decades": 1.8}]}, {"of": "Backwards from the path's end over the saddle.", "rates": [{"celsius": 25, "log10_per_second": {"r²SCAN+rVV10": 6.7, "CCSD(T) on a cluster": 5.9, "HSE06-D3(BJ)": 6.8, "rev-vdW-DF2": 7.0, "RPBE": 6.8, "ωB97M-V on a cluster": 6.0}, "spread_in_decades": 1.1}, {"celsius": 250, "log10_per_second": {"r²SCAN+rVV10": 9.3, "CCSD(T) on a cluster": 8.8, "HSE06-D3(BJ)": 9.4, "rev-vdW-DF2": 9.5, "RPBE": 9.4, "ωB97M-V on a cluster": 8.9}, "spread_in_decades": 0.7}, {"celsius": 600, "log10_per_second": {"r²SCAN+rVV10": 10.7, "CCSD(T) on a cluster": 10.4, "HSE06-D3(BJ)": 10.8, "rev-vdW-DF2": 10.8, "RPBE": 10.7, "ωB97M-V on a cluster": 10.5}, "spread_in_decades": 0.4}]}]}, "states": {"about": "All of these are r²SCAN+rVV10's, unless a key names another method. An atom's number is its place in the cell, and a bonded neighbour is any atom within about 1.3 times the sum of the covalent radii, which at a saddle can be a mere contact. Energies count from the surface before the step, with any arriving gas far away. An imaginary wavenumber is from DFT's curvature along a direction that the optimiser's model gave, so its size is roughly a lower limit. Stiff vibrations are the harmonic ones above 1300 cm⁻¹, of the atoms around the reacting bonds alone. A slab's gap and edges are those of the whole thin slab at its k-points, surface states and underside included, so they aren't the material's own. Those points omit Γ, so they can overstate even the slab's gap, and serve only to compare states. Where a molecule has no bound empty level, its LUMO is a state of its box. The dipole is the whole cell's, and is positive where its positive end is on top. Bader's charges are left out where their basins were doubtful, and on a slab with covalent bonds between like atoms, where their signs can mislead. Hirshfeld's are on another scale, and are usually several times smaller. ", "in_order": [{"state": "the surface before the step", "is": "a minimum", "lengths_Å": {"Si49–O81": 1.63}, "bonded_neighbours_Å": {"Si49": "F73 1.59, O81 1.63, Si41 2.34, Si52 2.41", "O81": "Si49 1.63, Si48 1.66"}, "hirshfeld_charges_e": {"Si49": 0.33, "O81": -0.29}, "gap_eV": {"r²SCAN+rVV10": 1.66, "HSE06-D3(BJ)": 2.1}, "band_edges_from_the_vacuum_eV": {"r²SCAN+rVV10": {"highest_filled": -6.86, "lowest_empty": -5.2}, "HSE06-D3(BJ)": {"highest_filled": -7.22, "lowest_empty": -5.11}}, "dipole_e_Å": -1.05, "angles_deg": {"Si49–O81–Si48": 131}}, {"state": "the arriving gas", "is": "a molecule of HF", "lengths_Å": {"F82–H83": 0.92}, "stiff_vibrations_per_cm": [4055], "bonded_neighbours_Å": {"F82": "H83 0.92", "H83": "F82 0.92"}, "hirshfeld_charges_e": {"F82": -0.22, "H83": 0.22}, "homo_lumo_gap_eV": {"r²SCAN+rVV10": 9.72, "HSE06-D3(BJ)": 10.73}}, {"state": "the adsorbed complex", "is": "a minimum off the path, the lowest that was found with the gas whole, which may lie at another site", "energy_eV": -0.44, "lengths_Å": {"F82–H83": 0.93, "H83–F78": 1.85, "F82–Si46": 3.06}, "stiff_vibrations_per_cm": [3805], "bonded_neighbours_Å": {"Si46": "Si54 2.35, Si51 2.35, Si35 2.36, Si34 2.36", "F78": "Si54 1.63", "F82": "H83 0.93", "H83": "F82 0.93"}, "hirshfeld_charges_e": {"Si46": -0.01, "F78": -0.16, "F82": -0.16, "H83": 0.18}, "gap_eV": {"r²SCAN+rVV10": 1.66, "HSE06-D3(BJ)": 2.1}, "dipole_e_Å": -0.91}, {"state": "the path's start", "is": "a minimum", "energy_eV": -0.41, "lengths_Å": {"Si49–F82": 2.97, "O81–H83": 2.96, "F82–H83": 0.93, "Si49–O81": 1.63}}, {"state": "the saddle", "is": "a saddle", "energy_eV": 0.69, "lengths_Å": {"Si49–F82": 1.93, "O81–H83": 1.15, "F82–H83": 1.24, "Si49–O81": 1.77}, "angles_deg": {"H83–F82–Si49": 73, "O81–Si49–F82": 72, "F82–H83–O81": 132, "Si49–O81–H83": 82}, "imaginary_wavenumber_per_cm": 763, "stiff_vibrations_per_cm": [1913], "bonded_neighbours_Å": {"Si49": "F73 1.59, F82 1.93, O81 1.77, Si52 2.40, Si41 2.45", "O81": "H83 1.15, Si48 1.74, Si49 1.77", "F82": "H83 1.24, Si49 1.93", "H83": "O81 1.15, F82 1.24"}, "hirshfeld_charges_e": {"Si49": 0.33, "O81": -0.21, "F82": -0.17, "H83": 0.12}, "gap_eV": {"r²SCAN+rVV10": 1.63, "HSE06-D3(BJ)": 2.08}, "dipole_e_Å": -1.09}, {"state": "the path's end", "is": "a minimum", "energy_eV": 0.23, "lengths_Å": {"Si49–F82": 1.65, "O81–H83": 0.98, "F82–H83": 2.12, "Si49–O81": 1.84}, "stiff_vibrations_per_cm": [3474], "bonded_neighbours_Å": {"Si49": "F73 1.60, F82 1.65, O81 1.84, Si52 2.41, Si41 2.59", "O81": "H83 0.98, Si48 1.80, Si49 1.84", "F82": "Si49 1.65", "H83": "O81 0.98"}, "hirshfeld_charges_e": {"Si49": 0.35, "O81": -0.17, "F82": -0.21, "H83": 0.17}, "gap_eV": {"r²SCAN+rVV10": 1.54, "HSE06-D3(BJ)": 1.97}, "dipole_e_Å": -1.02}]}, "structures": {"about": "Positions in Å of the reacting groups and the atoms that hold them, with the vacuum along +z. The minima and saddles are r²SCAN+rVV10's. The slab is periodic in its plane, so two bonded atoms may be printed a cell apart.", "the path's start": "Si41 4.21 6.76 13.73; Si48 1.25 3.95 13.72; Si49 3.56 5.09 15.25; Si52 5.04 3.20 15.00; F73 3.67 5.63 16.74; O81 1.98 4.79 14.95; F82 2.72 2.85 17.00; H83 1.81 2.88 17.20", "the saddle": "Si41 4.13 6.64 13.78; Si48 1.22 3.94 13.68; Si49 3.59 4.95 15.47; Si52 5.11 3.15 15.00; F73 3.87 5.92 16.70; O81 1.89 4.76 15.06; F82 2.83 3.73 16.75; H83 1.90 4.12 16.02", "the path's end": "Si41 4.07 6.55 13.83; Si48 1.21 3.94 13.62; Si49 3.53 4.79 15.66; Si52 5.15 3.13 15.00; F73 3.80 5.93 16.73; O81 1.79 4.82 15.08; F82 3.00 3.67 16.76; H83 1.26 4.49 15.84"}, "run_times": ["relaxations with the learned potential PET-MAD and D3(BJ) (81 atoms): 60 s on 8 vCPUs (AMD EPYC).", "search for the lowest product with the learned potential PET-MAD and D3(BJ), 2 runs (83 atoms): 179 to 248 s each on 16 vCPUs (AMD EPYC).", "search for the step's paths with the learned potential PET-MAD and D3(BJ) (83 atoms): 542 s on 16 vCPUs (AMD EPYC).", "starts for a second search with the learned potential PET-MAD and D3(BJ) (83 atoms): 225 s on 8 vCPUs (AMD EPYC).", "searches for saddles and their ends with a learned potential, and not DFT (83 atoms): 13 s on one shared H100.", "single points on a second search's paths with the learned potential PET-MAD and D3(BJ) (83 atoms): 43 s on 4 vCPUs (AMD EPYC).", "first guesses at the step's saddles with the learned potential PET-MAD and D3(BJ) (83 atoms): 107 s on 16 vCPUs (Intel Xeon).", "relaxations with a learned potential, and not DFT (83 atoms): 24 s on one shared H100.", "checks of the proposed structures with the learned potential PET-MAD and D3(BJ) (83 atoms): 25 s on 8 vCPUs (AMD EPYC).", "single points of a molecule or a capped cluster in HSE06-D3(BJ), ωB97M-V, r²SCAN+rVV10, in a triple-zeta basis, in PySCF, 5 runs (2 to 17 atoms): 10 to 132 s each on 8 vCPUs (AMD EPYC, Intel Xeon).", "CCSD(T) of a molecule or a capped cluster in a triple-zeta basis, with MP2 in a quadruple-zeta one, in PySCF, 2 runs (2 to 15 atoms): 10 to 213 s each on 8 vCPUs (AMD EPYC, Intel Xeon).", "CCSD(T) of a molecule or a capped cluster in a triple-zeta basis, with MP2 in a quadruple-zeta one, in PySCF, 3 runs (17 atoms): 328 to 428 s each on 16 vCPUs (AMD EPYC)."]}